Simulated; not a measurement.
{"material": "amorphous ZrO₂ on Si", "family": "amorphous oxides melted in DFT on cubic channels", "design": {"channel": "Si", "host": "Zr", "guest": null, "share": 0.5, "nitrogen": 0}, "what": "one periodic stack of amorphous ZrO₂ and Si(001), with two interfaces", "formula": "Zr37O90Si88", "method": "A stack is periodic, with two abrupt interfaces on Si(001), and has no native oxide, interlayer, hydrogen or fixed charge. The insulator has just enough extra anions to take the electrons of the faces' cut bonds. The insulator was first melted and quenched between the faces by the learned potential PET-MAD. It was melted again by Langevin dynamics in r²SCAN (420 eV, Γ point, steps of 3 fs, every mass set to 25 u), for 3.6 ps at 4500 K, and cooled over 8.1 ps. The channel was held as the potential had left it, and its outer three planes were freed below 1100 K. Then r²SCAN relaxed it for up to about eight steps at one k-point, with the channel's inner planes held, and lined up the two sides by the potentials at their atoms. The insulator's edges are medians over 6 cells of the glass alone, which PET-MAD quenched and r²SCAN relaxed. They are from PBE0 with 1/ε∞ of exact exchange, in one snapshot of PET-MAD's zero-point and 300 K vibrations. The channel's edges are HSE06's at r²SCAN's lattice, with the valence edge raised as spin–orbit coupling raises r²SCAN's. The code is our DFT code, but for the channel's lattice and spin–orbit shift and the glass's ε∞, which are VASP's.", "check_against_measurements": {"summary": "This method failed its check, on eight pairs whose measured values were already known, all by internal photoemission in one group. The insulator's conduction edge over the channel's valence edge was 0.46 eV off about its mean miss (root mean square), where 0.35 was asked. The same stacks gave about 0.6 without the DFT melt, and one value for every pair would give 0.22. The edge lay 0.4 eV too low on silicon, on average, with ZrO₂'s 0.9 eV too low, and 0.4 eV too high on Ge and GaAs. Barriers for holes weren't scored. The channel's gap, which the barrier for electrons subtracts, is unchecked, as are the density, the permittivity and the bonds.", "properties": {}}, "caveats": ["The channel's faces keep much of the shape that the potential gave them. In trials, about three quarters of silicon's bonds to the insulator outlasted the DFT melt, and a third of Ge's and GaAs's. A silica-rich glass may melt only in part, as half or more of a silica layer's bonds outlasted it too.", "A stack has a gap if r²SCAN gives it over 0.3 eV at its one k-point. The others are averaged in, and the mean is unsound if they are the majority.", "By our own rule, a cell is partly crystallised if its cations' strongest Bragg peak is over half a perfect crystal's. Glassy ones have 0.15 to 0.4 of it, and some lie between.", "The hybrid's gaps of these glasses can miss those of real films by about 2 eV either way. Silica's is 9.9 eV against a measured 8.9 (Afanas'ev and Stesmans, 2000)."], "against_photoemission": "In this design's mean, the insulator's conduction edge over the channel's valence edge is 0.56 eV below the median of 3 series of measurements (whose values span 1.0 eV), and the barrier for holes is 0.21 eV above the median of 3 series of measurements (whose values span 0.6 eV). Without the DFT melt, the insulator's conduction edge over the channel's valence edge is 0.84 eV below the median of 3 series of measurements (whose values span 1.0 eV), and the barrier for holes is 0.49 eV above the median of 3 series of measurements (whose values span 0.6 eV).", "this_stack": {"electron_barrier_ev": 1.067, "hole_barrier_ev": 3.264, "r2scan_gap_at_one_k_point_ev": 1.109}, "mean_of_all_stacks": {"electron_barrier_ev": 1.119, "hole_barrier_ev": 3.212, "percent_with_a_gap": 100.0}, "partly_crystallised": false, "strongest_bragg_peak_of_the_cations": 0.347, "mean_atom_of_the_channel_faces": {"bonds_to_insulator_anions": 2.0, "bonds_to_insulator_cations": 0.0, "bonds_along_the_face": 0.0, "share_with_under_four_bonds": 0.0}, "largest_force_left_ev_angstrom": 0.124, "without_the_dft_melt": {"electron_barrier_ev": null, "hole_barrier_ev": null, "why_null": "On silicon, melts by this potential put the conduction edges of Al₂O₃, AlN and ZrO₂ 0.9 to 1.7 eV below those from internal photoemission, so such melts' barriers are left null where the cations are mostly Al or mostly Zr."}, "share_of_face_bonds_that_outlasted_the_dft_melt": 0.78, "share_of_insulator_bonds_that_outlasted_it": 0.15, "oxygen_oxygen_bonds": 0, "structure_from_learned_potential": {"lattice_angstrom": [[10.88, 0.0, 0.0], [0.0, 10.88, 0.0], [0.0, 0.0, 30.335]], "sites_fractional": [["Si", 0.0208, 0.0205, 0.4476], ["Si", 0.2236, 0.2326, 0.4547], ["Si", 0.0025, 0.5089, 0.4445], ["Si", 0.2241, 0.7256, 0.4464], ["Si", 0.5315, 0.02, 0.4546], ["Si", 0.7205, 0.2386, 0.4427], ["Si", 0.5135, 0.5253, 0.4493], ["Si", 0.7286, 0.7272, 0.4495], ["Si", 0.1222, 0.3679, 0.4044], ["Si", 0.3747, 0.1233, 0.411], ["Si", 0.1229, 0.8751, 0.4034], ["Si", 0.373, 0.6267, 0.4031], ["Si", 0.6081, 0.3765, 0.4015], ["Si", 0.8718, 0.125, 0.4043], ["Si", 0.6264, 0.877, 0.406], ["Si", 0.8673, 0.6246, 0.4024], ["Si", 0.9971, 0.2479, 0.3587], ["Si", 0.2539, 0.0006, 0.361], ["Si", 0.9973, 0.7497, 0.3587], ["Si", 0.2486, 0.4969, 0.3595], ["Si", 0.4894, 0.2448, 0.3594], ["Si", 0.7506, 0.9976, 0.3593], ["Si", 0.4998, 0.7533, 0.3596], ["Si", 0.7449, 0.496, 0.3584], ["Si", 0.125, 0.125, 0.3138], ["Si", 0.375, 0.375, 0.3138], ["Si", 0.125, 0.625, 0.3138], ["Si", 0.375, 0.875, 0.3138], ["Si", 0.625, 0.125, 0.3138], ["Si", 0.875, 0.375, 0.3138], ["Si", 0.625, 0.625, 0.3138], ["Si", 0.875, 0.875, 0.3138], ["Si", 0.0, 0.0, 0.269], ["Si", 0.25, 0.25, 0.269], ["Si", 0.0, 0.5, 0.269], ["Si", 0.25, 0.75, 0.269], ["Si", 0.5, 0.0, 0.269], ["Si", 0.75, 0.25, 0.269], ["Si", 0.5, 0.5, 0.269], ["Si", 0.75, 0.75, 0.269], ["Si", 0.125, 0.375, 0.2242], ["Si", 0.375, 0.125, 0.2242], ["Si", 0.125, 0.875, 0.2242], ["Si", 0.375, 0.625, 0.2242], ["Si", 0.625, 0.375, 0.2242], ["Si", 0.875, 0.125, 0.2242], ["Si", 0.625, 0.875, 0.2242], ["Si", 0.875, 0.625, 0.2242], ["Si", 0.0, 0.25, 0.1793], ["Si", 0.25, 0.0, 0.1793], ["Si", 0.0, 0.75, 0.1793], ["Si", 0.25, 0.5, 0.1793], ["Si", 0.5, 0.25, 0.1793], ["Si", 0.75, 0.0, 0.1793], ["Si", 0.5, 0.75, 0.1793], ["Si", 0.75, 0.5, 0.1793], ["Si", 0.125, 0.125, 0.1345], ["Si", 0.375, 0.375, 0.1345], ["Si", 0.125, 0.625, 0.1345], ["Si", 0.375, 0.875, 0.1345], ["Si", 0.625, 0.125, 0.1345], ["Si", 0.875, 0.375, 0.1345], ["Si", 0.625, 0.625, 0.1345], ["Si", 0.875, 0.875, 0.1345], ["Si", 0.0029, 0.0006, 0.0905], ["Si", 0.2545, 0.2428, 0.0884], ["Si", 0.0047, 0.4998, 0.0907], ["Si", 0.2512, 0.7469, 0.0892], ["Si", 0.5036, 0.9997, 0.0859], ["Si", 0.7442, 0.2518, 0.0893], ["Si", 0.5008, 0.5028, 0.0889], ["Si", 0.7504, 0.7479, 0.0878], ["Si", 0.1244, 0.3686, 0.0468], ["Si", 0.3797, 0.1259, 0.0383], ["Si", 0.1295, 0.8767, 0.0459], ["Si", 0.3796, 0.6274, 0.0423], ["Si", 0.6267, 0.3838, 0.0426], ["Si", 0.8729, 0.1236, 0.0479], ["Si", 0.6283, 0.87, 0.0393], ["Si", 0.8889, 0.628, 0.0451], ["Si", 0.9753, 0.265, 0.0032], ["Si", 0.2716, 0.9692, 0.9978], ["Si", 0.9908, 0.7756, 0.9986], ["Si", 0.2625, 0.481, 0.0039], ["Si", 0.4842, 0.283, 0.9956], ["Si", 0.782, 0.9797, 0.9998], ["Si", 0.4845, 0.7637, 0.9916], ["Si", 0.7863, 0.4851, 0.0015], ["O", 0.6656, 0.2696, 0.6244], ["O", 0.0781, 0.6411, 0.7635], ["O", 0.6062, 0.7821, 0.8627], ["O", 0.0135, 0.7114, 0.5508], ["O", 0.1642, 0.3587, 0.8013], ["O", 0.4082, 0.3573, 0.5784], ["Zr", 0.532, 0.4182, 0.8287], ["O", 0.5161, 0.6299, 0.7162], ["O", 0.534, 0.0399, 0.892], ["Zr", 0.7666, 0.121, 0.5989], ["Zr", 0.6655, 0.9701, 0.7314], ["O", 0.9778, 0.9552, 0.4934], ["Zr", 0.4471, 0.683, 0.8778], ["O", 0.7805, 0.7663, 0.498], ["O", 0.3223, 0.5479, 0.8907], ["O", 0.2659, 0.4347, 0.7104], ["Zr", 0.4774, 0.2232, 0.6165], ["O", 0.9222, 0.9189, 0.6043], ["O", 0.2958, 0.6131, 0.5697], ["O", 0.5793, 0.5277, 0.8833], ["Zr", 0.38, 0.9871, 0.7504], ["O", 0.8097, 0.2768, 0.8811], ["O", 0.3676, 0.3818, 0.9799], ["Zr", 0.7585, 0.2098, 0.811], ["O", 0.1469, 0.3332, 0.6384], ["O", 0.1192, 0.6342, 0.643], ["O", 0.7438, 0.8747, 0.7921], ["O", 0.7038, 0.3844, 0.7983], ["O", 0.4326, 0.2822, 0.6774], ["Zr", 0.0823, 0.041, 0.6127], ["O", 0.054, 0.73, 0.9533], ["O", 0.853, 0.7535, 0.871], ["O", 0.8811, 0.873, 0.9853], ["O", 0.9584, 0.4661, 0.6996], ["O", 0.7518, 0.0481, 0.8558], ["Zr", 0.5937, 0.9513, 0.8325], ["O", 0.39, 0.7748, 0.6536], ["O", 0.5219, 0.8635, 0.772], ["O", 0.4703, 0.3895, 0.7675], ["O", 0.8283, 0.2415, 0.7426], ["O", 0.6299, 0.133, 0.4642], ["Zr", 0.9364, 0.6382, 0.8168], ["O", 0.8264, 0.2265, 0.5538], ["Zr", 0.0368, 0.4759, 0.6361], ["Zr", 0.112, 0.4589, 0.7498], ["O", 0.5593, 0.0727, 0.59], ["O", 0.7521, 0.5648, 0.9581], ["O", 0.2489, 0.7405, 0.4982], ["Zr", 0.2484, 0.7387, 0.617], ["O", 0.7741, 0.336, 0.478], ["Zr", 0.4782, 0.5418, 0.5617], ["O", 0.113, 0.4503, 0.5672], ["Zr", 0.2163, 0.2928, 0.5694], ["O", 0.9176, 0.1507, 0.6379], ["Zr", 0.8068, 0.4349, 0.7429], ["Zr", 0.9588, 0.3747, 0.8581], ["O", 0.5257, 0.5334, 0.6328], ["Zr", 0.1293, 0.1808, 0.7914], ["O", 0.6688, 0.4356, 0.6981], ["Zr", 0.4595, 0.4498, 0.7095], ["O", 0.5572, 0.2533, 0.9503], ["O", 0.7589, 0.6466, 0.6422], ["Zr", 0.4006, 0.151, 0.865], ["O", 0.7806, 0.6146, 0.7719], ["Zr", 0.2429, 0.2352, 0.6856], ["O", 0.8768, 0.3708, 0.9858], ["Zr", 0.2736, 0.3767, 0.9122], ["O", 0.253, 0.2904, 0.5026], ["Zr", 0.135, 0.6026, 0.5272], ["Zr", 0.8289, 0.8225, 0.6574], ["Zr", 0.5626, 0.7204, 0.6527], ["O", 0.5296, 0.7239, 0.5743], ["Zr", 0.1224, 0.1132, 0.9123], ["O", 0.8351, 0.5238, 0.8644], ["O", 0.2979, 0.1636, 0.6189], ["O", 0.6605, 0.8696, 0.6248], ["O", 0.1928, 0.517, 0.9574], ["O", 0.2797, 0.145, 0.747], ["O", 0.1863, 0.8966, 0.5981], ["O", 0.0032, 0.9984, 0.8851], ["O", 0.6668, 0.4725, 0.5614], ["O", 0.0292, 0.19, 0.9623], ["O", 0.1996, 0.9936, 0.9525], ["Zr", 0.7075, 0.4642, 0.6318], ["O", 0.4973, 0.6116, 0.8114], ["O", 0.25, 0.8664, 0.7393], ["O", 0.3779, 0.3381, 0.8576], ["O", 0.0657, 0.5759, 0.8623], ["O", 0.2113, 0.1172, 0.8468], ["O", 0.52, 0.7109, 0.9429], ["O", 0.7487, 0.9719, 0.5496], ["O", 0.1045, 0.3215, 0.895], ["O", 0.5846, 0.2382, 0.8505], ["O", 0.8087, 0.0003, 0.6913], ["O", 0.0225, 0.0286, 0.757], ["Zr", 0.8881, 0.9169, 0.8468], ["O", 0.8784, 0.4434, 0.603], ["Zr", 0.0757, 0.8347, 0.7469], ["O", 0.4218, 0.0259, 0.8156], ["Zr", 0.7238, 0.6313, 0.8992], ["O", 0.9793, 0.8101, 0.6933], ["O", 0.3764, 0.8667, 0.9856], ["O", 0.5063, 0.9509, 0.5013], ["O", 0.0983, 0.157, 0.5644], ["O", 0.1212, 0.1237, 0.4613], ["Zr", 0.5813, 0.906, 0.5608], ["Zr", 0.6762, 0.1642, 0.9102], ["Zr", 0.8264, 0.3996, 0.5358], ["O", 0.9548, 0.2147, 0.8196], ["O", 0.4578, 0.4981, 0.4979], ["O", 0.1175, 0.6097, 0.4554], ["O", 0.1236, 0.0825, 0.6754], ["O", 0.2896, 0.7771, 0.8835], ["O", 0.6439, 0.0918, 0.7808], ["O", 0.7431, 0.0518, 0.9555], ["Zr", 0.6119, 0.7003, 0.7685], ["O", 0.5055, 0.0169, 0.704], ["O", 0.949, 0.4529, 0.7926], ["O", 0.6262, 0.6215, 0.4596], ["O", 0.0796, 0.2685, 0.7266], ["Zr", 0.1676, 0.6595, 0.9075], ["Zr", 0.9497, 0.1338, 0.7056], ["Zr", 0.8985, 0.8561, 0.5373], ["O", 0.6816, 0.792, 0.7058], ["O", 0.968, 0.4888, 0.4974], ["O", 0.3057, 0.1942, 0.9214], ["O", 0.0021, 0.8185, 0.8084]]}, "structure_after_r2scan_melt": {"lattice_angstrom": [[10.88, 0.0, 0.0], [0.0, 10.88, 0.0], [0.0, 0.0, 30.335]], "sites_fractional": [["Si", 0.0201, 0.0138, 0.4499], ["Si", 0.2106, 0.2338, 0.4511], ["Si", 0.0169, 0.5196, 0.4546], ["Si", 0.2257, 0.7299, 0.4482], ["Si", 0.5211, 0.0258, 0.4512], ["Si", 0.7256, 0.2347, 0.4451], ["Si", 0.5258, 0.5173, 0.4478], ["Si", 0.7275, 0.7306, 0.4545], ["Si", 0.1161, 0.379, 0.4051], ["Si", 0.3661, 0.1282, 0.4084], ["Si", 0.1233, 0.873, 0.4035], ["Si", 0.3752, 0.6231, 0.4057], ["Si", 0.6232, 0.3784, 0.401], ["Si", 0.8745, 0.1203, 0.4068], ["Si", 0.6242, 0.8739, 0.4079], ["Si", 0.872, 0.6242, 0.4089], ["Si", 0.9967, 0.2496, 0.3603], ["Si", 0.2502, 0.9982, 0.3601], ["Si", 0.995, 0.75, 0.3598], ["Si", 0.2489, 0.5, 0.3605], ["Si", 0.4929, 0.2476, 0.3589], ["Si", 0.749, 0.9956, 0.3611], ["Si", 0.5008, 0.7508, 0.3599], ["Si", 0.7551, 0.5015, 0.3594], ["Si", 0.125, 0.125, 0.3138], ["Si", 0.375, 0.375, 0.3138], ["Si", 0.125, 0.625, 0.3138], ["Si", 0.375, 0.875, 0.3138], ["Si", 0.625, 0.125, 0.3138], ["Si", 0.875, 0.375, 0.3138], ["Si", 0.625, 0.625, 0.3138], ["Si", 0.875, 0.875, 0.3138], ["Si", 0.0, 0.0, 0.269], ["Si", 0.25, 0.25, 0.269], ["Si", 0.0, 0.5, 0.269], ["Si", 0.25, 0.75, 0.269], ["Si", 0.5, 0.0, 0.269], ["Si", 0.75, 0.25, 0.269], ["Si", 0.5, 0.5, 0.269], ["Si", 0.75, 0.75, 0.269], ["Si", 0.125, 0.375, 0.2242], ["Si", 0.375, 0.125, 0.2242], ["Si", 0.125, 0.875, 0.2242], ["Si", 0.375, 0.625, 0.2242], ["Si", 0.625, 0.375, 0.2242], ["Si", 0.875, 0.125, 0.2242], ["Si", 0.625, 0.875, 0.2242], ["Si", 0.875, 0.625, 0.2242], ["Si", 0.0, 0.25, 0.1793], ["Si", 0.25, 0.0, 0.1793], ["Si", 0.0, 0.75, 0.1793], ["Si", 0.25, 0.5, 0.1793], ["Si", 0.5, 0.25, 0.1793], ["Si", 0.75, 0.0, 0.1793], ["Si", 0.5, 0.75, 0.1793], ["Si", 0.75, 0.5, 0.1793], ["Si", 0.125, 0.125, 0.1345], ["Si", 0.375, 0.375, 0.1345], ["Si", 0.125, 0.625, 0.1345], ["Si", 0.375, 0.875, 0.1345], ["Si", 0.625, 0.125, 0.1345], ["Si", 0.875, 0.375, 0.1345], ["Si", 0.625, 0.625, 0.1345], ["Si", 0.875, 0.875, 0.1345], ["Si", 0.9995, 0.0039, 0.0894], ["Si", 0.2449, 0.2488, 0.0881], ["Si", 0.999, 0.4976, 0.0875], ["Si", 0.25, 0.7513, 0.0881], ["Si", 0.4999, 0.0013, 0.0879], ["Si", 0.75, 0.2496, 0.0884], ["Si", 0.5025, 0.5054, 0.089], ["Si", 0.7448, 0.7509, 0.0882], ["Si", 0.119, 0.3721, 0.0401], ["Si", 0.3715, 0.1246, 0.0422], ["Si", 0.1247, 0.8801, 0.0428], ["Si", 0.3765, 0.6293, 0.0425], ["Si", 0.6268, 0.3806, 0.0435], ["Si", 0.876, 0.1268, 0.0421], ["Si", 0.6254, 0.8778, 0.0417], ["Si", 0.8751, 0.6283, 0.0422], ["Si", 0.9792, 0.2632, 0.9927], ["Si", 0.2693, 0.9822, 0.9958], ["Si", 0.9806, 0.776, 0.9999], ["Si", 0.2725, 0.4823, 0.0006], ["Si", 0.4794, 0.2763, 0.0037], ["Si", 0.774, 0.9821, 0.997], ["Si", 0.4798, 0.7711, 0.9976], ["Si", 0.7754, 0.4824, 0.9939], ["O", 0.7044, 0.5588, 0.7278], ["O", 0.0372, 0.875, 0.7954], ["O", 0.1523, 0.3186, 0.7758], ["O", 0.006, 0.5372, 0.7531], ["O", 0.7559, 0.127, 0.7702], ["O", 0.2386, 0.3029, 0.5899], ["Zr", 0.277, 0.4254, 0.6466], ["O", 0.3718, 0.5961, 0.6572], ["O", 0.1826, 0.1233, 0.7071], ["Zr", 0.5936, 0.1981, 0.7538], ["Zr", 0.5504, 0.5934, 0.6015], ["O", 0.0702, 0.1211, 0.6234], ["Zr", 0.1485, 0.0031, 0.7642], ["O", 0.7821, 0.7781, 0.5024], ["O", 0.2572, 0.7416, 0.8836], ["O", 0.8803, 0.7876, 0.6174], ["Zr", 0.8895, 0.1465, 0.6154], ["O", 0.3744, 0.2421, 0.653], ["O", 0.7215, 0.2714, 0.5975], ["O", 0.7134, 0.535, 0.8509], ["Zr", 0.279, 0.7683, 0.6781], ["O", 0.7671, 0.295, 0.8867], ["O", 0.3739, 0.3762, 0.9898], ["Zr", 0.3625, 0.8908, 0.9025], ["O", 0.887, 0.092, 0.6827], ["O", 0.6146, 0.7132, 0.648], ["O", 0.8681, 0.3514, 0.7355], ["O", 0.4449, 0.2897, 0.7855], ["O", 0.3353, 0.9403, 0.6584], ["Zr", 0.4698, 0.035, 0.5638], ["O", 0.2327, 0.5399, 0.954], ["O", 0.7264, 0.799, 0.876], ["O", 0.8766, 0.8765, 0.9829], ["O", 0.9194, 0.402, 0.8284], ["O", 0.1792, 0.8688, 0.7234], ["Zr", 0.6253, 0.9318, 0.838], ["O", 0.9097, 0.3138, 0.6551], ["O", 0.7712, 0.8975, 0.7982], ["O", 0.2052, 0.7536, 0.6154], ["O", 0.9145, 0.8111, 0.7163], ["O", 0.6259, 0.1305, 0.46], ["Zr", 0.8605, 0.4625, 0.8929], ["O", 0.5519, 0.0555, 0.6257], ["Zr", 0.3848, 0.359, 0.5379], ["Zr", 0.5482, 0.4224, 0.8276], ["O", 0.8704, 0.5783, 0.658], ["O", 0.7334, 0.5391, 0.9424], ["O", 0.1085, 0.498, 0.6106], ["Zr", 0.5173, 0.946, 0.6823], ["O", 0.7576, 0.3042, 0.4923], ["Zr", 0.7919, 0.3806, 0.548], ["O", 0.2524, 0.5143, 0.541], ["Zr", 0.1048, 0.3869, 0.5548], ["O", 0.4842, 0.9811, 0.5007], ["Zr", 0.9036, 0.8127, 0.8468], ["Zr", 0.8459, 0.5135, 0.7791], ["O", 0.1594, 0.3415, 0.6862], ["Zr", 0.0019, 0.2369, 0.7071], ["O", 0.6008, 0.466, 0.6565], ["Zr", 0.8287, 0.2128, 0.8264], ["O", 0.5403, 0.2278, 0.959], ["O", 0.8913, 0.686, 0.797], ["Zr", 0.639, 0.1632, 0.911], ["O", 0.2701, 0.9989, 0.8628], ["Zr", 0.2439, 0.109, 0.6362], ["O", 0.8748, 0.3739, 0.975], ["Zr", 0.1161, 0.3566, 0.8408], ["O", 0.4915, 0.213, 0.5588], ["Zr", 0.2512, 0.696, 0.5519], ["Zr", 0.0345, 0.6665, 0.6257], ["Zr", 0.0561, 0.7149, 0.753], ["O", 0.6996, 0.5296, 0.5686], ["Zr", 0.3889, 0.1446, 0.8395], ["O", 0.0501, 0.7146, 0.9578], ["O", 0.4291, 0.6993, 0.5717], ["O", 0.2195, 0.5141, 0.8469], ["O", 0.031, 0.1921, 0.9487], ["O", 0.4802, 0.5521, 0.87], ["O", 0.9831, 0.9459, 0.4959], ["O", 0.0427, 0.4377, 0.9014], ["O", 0.4803, 0.0869, 0.7171], ["O", 0.0012, 0.9437, 0.8824], ["O", 0.2317, 0.0124, 0.9445], ["Zr", 0.7785, 0.4225, 0.6801], ["O", 0.3833, 0.4194, 0.7093], ["O", 0.4505, 0.7655, 0.7115], ["O", 0.0015, 0.1901, 0.8508], ["O", 0.1161, 0.6672, 0.6865], ["O", 0.5037, 0.0226, 0.8892], ["O", 0.5298, 0.7286, 0.9485], ["O", 0.848, 0.0064, 0.5771], ["O", 0.7375, 0.0757, 0.8591], ["O", 0.5156, 0.2698, 0.8669], ["O", 0.6891, 0.3413, 0.7954], ["O", 0.6465, 0.2625, 0.691], ["Zr", 0.3406, 0.6484, 0.8284], ["O", 0.3007, 0.0336, 0.5778], ["Zr", 0.8448, 0.9748, 0.7391], ["O", 0.9887, 0.098, 0.758], ["Zr", 0.6178, 0.6554, 0.8957], ["O", 0.6979, 0.9112, 0.7005], ["O", 0.3757, 0.877, 0.979], ["O", 0.273, 0.7847, 0.4953], ["O", 0.2347, 0.2945, 0.5004], ["O", 0.1157, 0.1239, 0.4636], ["Zr", 0.5034, 0.5714, 0.7119], ["Zr", 0.1015, 0.0883, 0.8975], ["Zr", 0.9049, 0.8528, 0.5446], ["O", 0.9488, 0.6463, 0.8801], ["O", 0.4794, 0.4421, 0.4919], ["O", 0.1263, 0.6228, 0.4615], ["O", 0.5335, 0.0613, 0.8018], ["O", 0.4822, 0.7956, 0.8544], ["O", 0.4493, 0.4257, 0.5974], ["O", 0.7183, 0.0437, 0.9528], ["Zr", 0.7863, 0.7443, 0.6716], ["O", 0.2321, 0.2335, 0.8672], ["O", 0.4751, 0.5564, 0.7817], ["O", 0.6236, 0.6216, 0.4653], ["O", 0.2321, 0.6913, 0.7805], ["Zr", 0.1216, 0.6123, 0.9088], ["Zr", 0.2863, 0.2676, 0.7374], ["Zr", 0.5535, 0.2718, 0.6313], ["O", 0.9488, 0.296, 0.5692], ["O", 0.9856, 0.4612, 0.5043], ["O", 0.2871, 0.1105, 0.7832], ["O", 0.045, 0.7254, 0.5565]]}, "structure_after_r2scan": {"lattice_angstrom": [[10.88, 0.0, 0.0], [0.0, 10.88, 0.0], [0.0, 0.0, 30.335]], "sites_fractional": [["Si", 0.0256, 0.0138, 0.448], ["Si", 0.2186, 0.2322, 0.4514], ["Si", 0.0246, 0.5183, 0.4521], ["Si", 0.2283, 0.7327, 0.4462], ["Si", 0.5243, 0.0209, 0.4512], ["Si", 0.7248, 0.2351, 0.4463], ["Si", 0.5274, 0.5181, 0.4491], ["Si", 0.7303, 0.7286, 0.4554], ["Si", 0.1229, 0.3758, 0.4048], ["Si", 0.374, 0.1274, 0.4089], ["Si", 0.1269, 0.8758, 0.4016], ["Si", 0.3779, 0.6238, 0.4061], ["Si", 0.6251, 0.378, 0.4015], ["Si", 0.8756, 0.1236, 0.4068], ["Si", 0.6271, 0.8725, 0.4079], ["Si", 0.8742, 0.6243, 0.4092], ["Si", 0.9976, 0.2496, 0.3597], ["Si", 0.2544, 0.003, 0.3593], ["Si", 0.9964, 0.7482, 0.3599], ["Si", 0.2524, 0.4992, 0.3598], ["Si", 0.4959, 0.2498, 0.3596], ["Si", 0.7507, 0.998, 0.3606], ["Si", 0.5007, 0.7512, 0.3604], ["Si", 0.7546, 0.5027, 0.3593], ["Si", 0.125, 0.125, 0.3138], ["Si", 0.375, 0.375, 0.3138], ["Si", 0.125, 0.625, 0.3138], ["Si", 0.375, 0.875, 0.3138], ["Si", 0.625, 0.125, 0.3138], ["Si", 0.875, 0.375, 0.3138], ["Si", 0.625, 0.625, 0.3138], ["Si", 0.875, 0.875, 0.3138], ["Si", 0.0, 0.0, 0.269], ["Si", 0.25, 0.25, 0.269], ["Si", 0.0, 0.5, 0.269], ["Si", 0.25, 0.75, 0.269], ["Si", 0.5, 0.0, 0.269], ["Si", 0.75, 0.25, 0.269], ["Si", 0.5, 0.5, 0.269], ["Si", 0.75, 0.75, 0.269], ["Si", 0.125, 0.375, 0.2242], ["Si", 0.375, 0.125, 0.2242], ["Si", 0.125, 0.875, 0.2242], ["Si", 0.375, 0.625, 0.2242], ["Si", 0.625, 0.375, 0.2242], ["Si", 0.875, 0.125, 0.2242], ["Si", 0.625, 0.875, 0.2242], ["Si", 0.875, 0.625, 0.2242], ["Si", 0.0, 0.25, 0.1793], ["Si", 0.25, 0.0, 0.1793], ["Si", 0.0, 0.75, 0.1793], ["Si", 0.25, 0.5, 0.1793], ["Si", 0.5, 0.25, 0.1793], ["Si", 0.75, 0.0, 0.1793], ["Si", 0.5, 0.75, 0.1793], ["Si", 0.75, 0.5, 0.1793], ["Si", 0.125, 0.125, 0.1345], ["Si", 0.375, 0.375, 0.1345], ["Si", 0.125, 0.625, 0.1345], ["Si", 0.375, 0.875, 0.1345], ["Si", 0.625, 0.125, 0.1345], ["Si", 0.875, 0.375, 0.1345], ["Si", 0.625, 0.625, 0.1345], ["Si", 0.875, 0.875, 0.1345], ["Si", 0.0011, 0.0051, 0.0888], ["Si", 0.2458, 0.2473, 0.0878], ["Si", 0.0009, 0.4979, 0.0873], ["Si", 0.25, 0.7499, 0.0893], ["Si", 0.5019, 0.9986, 0.0883], ["Si", 0.7508, 0.2498, 0.0885], ["Si", 0.5039, 0.5029, 0.0893], ["Si", 0.7492, 0.7462, 0.0879], ["Si", 0.1196, 0.3689, 0.0399], ["Si", 0.3744, 0.1219, 0.0429], ["Si", 0.1256, 0.8773, 0.0446], ["Si", 0.3763, 0.6253, 0.0443], ["Si", 0.6305, 0.3804, 0.0434], ["Si", 0.8754, 0.1277, 0.0419], ["Si", 0.6285, 0.8751, 0.0419], ["Si", 0.8761, 0.6232, 0.041], ["Si", 0.9787, 0.2599, 0.9909], ["Si", 0.2703, 0.9744, 0.9979], ["Si", 0.9841, 0.7737, 0.0001], ["Si", 0.2738, 0.4767, 0.0019], ["Si", 0.4815, 0.2742, 0.0038], ["Si", 0.7765, 0.9794, 0.9977], ["Si", 0.484, 0.766, 0.9988], ["Si", 0.7732, 0.4793, 0.9935], ["O", 0.6819, 0.531, 0.7406], ["O", 0.0086, 0.8747, 0.787], ["O", 0.1678, 0.3384, 0.7826], ["O", 0.9291, 0.5506, 0.7301], ["O", 0.7562, 0.1084, 0.7717], ["O", 0.2398, 0.3081, 0.5899], ["Zr", 0.2739, 0.4236, 0.647], ["O", 0.3732, 0.594, 0.657], ["O", 0.1855, 0.1203, 0.7104], ["Zr", 0.5977, 0.1835, 0.7522], ["Zr", 0.5466, 0.6012, 0.6042], ["O", 0.0723, 0.1368, 0.6308], ["Zr", 0.1495, 0.9979, 0.7634], ["O", 0.7848, 0.7784, 0.5028], ["O", 0.2589, 0.733, 0.8865], ["O", 0.9003, 0.8058, 0.613], ["Zr", 0.891, 0.1472, 0.6159], ["O", 0.3797, 0.2368, 0.6541], ["O", 0.7147, 0.2592, 0.6002], ["O", 0.7133, 0.5278, 0.8505], ["Zr", 0.2796, 0.7618, 0.6775], ["O", 0.771, 0.2861, 0.8881], ["O", 0.3772, 0.3737, 0.9895], ["Zr", 0.3635, 0.8805, 0.9043], ["O", 0.8818, 0.0855, 0.6811], ["O", 0.6147, 0.7424, 0.6414], ["O", 0.8812, 0.335, 0.7427], ["O", 0.4511, 0.2806, 0.7833], ["O", 0.3366, 0.9366, 0.6619], ["Zr", 0.4727, 0.0389, 0.5626], ["O", 0.2318, 0.5349, 0.9557], ["O", 0.7276, 0.7899, 0.8771], ["O", 0.8797, 0.8747, 0.9842], ["O", 0.9248, 0.3929, 0.8314], ["O", 0.178, 0.855, 0.7252], ["Zr", 0.6253, 0.9242, 0.8378], ["O", 0.9025, 0.3206, 0.6576], ["O", 0.7682, 0.8721, 0.7985], ["O", 0.2055, 0.7553, 0.6149], ["O", 0.9199, 0.8063, 0.7099], ["O", 0.626, 0.1294, 0.4607], ["Zr", 0.8607, 0.4568, 0.8956], ["O", 0.5612, 0.0018, 0.6187], ["Zr", 0.3849, 0.3624, 0.5399], ["Zr", 0.5478, 0.4123, 0.828], ["O", 0.8572, 0.5953, 0.6508], ["O", 0.7298, 0.5343, 0.9435], ["O", 0.1057, 0.4978, 0.6094], ["Zr", 0.5278, 0.9217, 0.6778], ["O", 0.758, 0.3035, 0.4929], ["Zr", 0.7781, 0.3708, 0.5515], ["O", 0.2547, 0.5153, 0.5405], ["Zr", 0.1033, 0.39, 0.5532], ["O", 0.4865, 0.9767, 0.5007], ["Zr", 0.9033, 0.7976, 0.8474], ["Zr", 0.8325, 0.4975, 0.784], ["O", 0.1606, 0.3413, 0.6896], ["Zr", 0.9991, 0.2256, 0.7053], ["O", 0.6093, 0.4817, 0.6599], ["Zr", 0.8323, 0.207, 0.8264], ["O", 0.5463, 0.2277, 0.9593], ["O", 0.9254, 0.656, 0.8017], ["Zr", 0.6411, 0.1568, 0.9109], ["O", 0.2697, 0.9842, 0.8627], ["Zr", 0.2503, 0.1043, 0.6389], ["O", 0.8758, 0.3731, 0.9737], ["Zr", 0.1188, 0.3466, 0.8474], ["O", 0.4913, 0.22, 0.5619], ["Zr", 0.2523, 0.6974, 0.5499], ["Zr", 0.0358, 0.6656, 0.6236], ["Zr", 0.0454, 0.7032, 0.749], ["O", 0.684, 0.5186, 0.569], ["Zr", 0.39, 0.1318, 0.8412], ["O", 0.0579, 0.7182, 0.9589], ["O", 0.4292, 0.6977, 0.5693], ["O", 0.2167, 0.5098, 0.8544], ["O", 0.0285, 0.1791, 0.9492], ["O", 0.4788, 0.5403, 0.8717], ["O", 0.99, 0.9413, 0.4929], ["O", 0.041, 0.4283, 0.9055], ["O", 0.5062, 0.0711, 0.7134], ["O", 0.0064, 0.9252, 0.8796], ["O", 0.2302, 0.0006, 0.9462], ["Zr", 0.8013, 0.4456, 0.6887], ["O", 0.3839, 0.4158, 0.7093], ["O", 0.4531, 0.7526, 0.7116], ["O", 0.0061, 0.1765, 0.8508], ["O", 0.1216, 0.6534, 0.6852], ["O", 0.5022, 0.0177, 0.8902], ["O", 0.5276, 0.7235, 0.9491], ["O", 0.8667, 0.0159, 0.5725], ["O", 0.7361, 0.0674, 0.8581], ["O", 0.5138, 0.261, 0.8663], ["O", 0.6956, 0.3281, 0.7992], ["O", 0.6461, 0.2775, 0.6956], ["Zr", 0.3317, 0.636, 0.8297], ["O", 0.3034, 0.0364, 0.5809], ["Zr", 0.8536, 0.9595, 0.7443], ["O", 0.9904, 0.0956, 0.7581], ["Zr", 0.6129, 0.6499, 0.8955], ["O", 0.7054, 0.9031, 0.7025], ["O", 0.3783, 0.87, 0.9804], ["O", 0.2742, 0.7867, 0.4936], ["O", 0.2424, 0.2925, 0.5013], ["O", 0.1202, 0.1234, 0.4628], ["Zr", 0.4985, 0.5626, 0.717], ["Zr", 0.103, 0.0736, 0.8976], ["Zr", 0.9135, 0.8541, 0.5422], ["O", 0.9417, 0.6381, 0.8858], ["O", 0.4807, 0.4429, 0.4929], ["O", 0.1259, 0.628, 0.4606], ["O", 0.524, 0.0431, 0.8028], ["O", 0.4861, 0.786, 0.8569], ["O", 0.4471, 0.4302, 0.6016], ["O", 0.7249, 0.0425, 0.9531], ["Zr", 0.7903, 0.7698, 0.6623], ["O", 0.2334, 0.2193, 0.8725], ["O", 0.4557, 0.5445, 0.7853], ["O", 0.6267, 0.6218, 0.4664], ["O", 0.21, 0.6764, 0.7845], ["Zr", 0.1244, 0.6078, 0.9112], ["Zr", 0.2853, 0.2715, 0.7416], ["Zr", 0.5572, 0.2979, 0.6376], ["O", 0.9444, 0.3006, 0.5698], ["O", 0.9965, 0.4598, 0.5015], ["O", 0.2811, 0.1111, 0.7862], ["O", 0.0483, 0.7183, 0.5553]]}, "definitions": "The barrier for holes is the channel's valence edge less the insulator's, and that for electrons is the insulator's conduction edge less the channel's. By our own rule, the glass's valence edge passes over one filled level for every 20 anions, which in oxides usually puts it 0.2 to 0.7 eV under the highest, and with nitrogen can put it further. Its conduction edge passes over up to as many empty levels that are spread over fewer than ten atoms.", "run_times": ["r²SCAN and HSE06 on the channel's crystal in our DFT code (8 atoms): 26 s on 16 vCPUs (Intel Xeon).", "melt, quench and vibrations of the glass with PET-MAD, 6 runs (99 atoms): 888 to 1,535 s each on 4 vCPUs (AMD EPYC, Intel Xeon).", "r²SCAN relaxation of the glass in our DFT code, 6 runs (99 atoms): 70 to 394 s each on 16 vCPUs (AMD EPYC, Intel Xeon).", "levels of the glass in our DFT code, once with HSE06 and twice with dielectric-dependent PBE0, 6 runs (99 atoms): 195 to 486 s each on 16 vCPUs (AMD EPYC, Intel Xeon).", "melt and quench of the insulator on the channel with PET-MAD, 10 runs (215 atoms): 505 to 852 s each on 16 vCPUs (AMD EPYC, Intel Xeon).", "r²SCAN dynamics of the stack in our DFT code, 390 runs (215 atoms): 417 to 3,353 s each on 16 vCPUs (AMD EPYC, Intel Xeon).", "r²SCAN relaxation of the stack in our DFT code, 20 runs (215 atoms): 92 to 447 s each on 16 vCPUs (AMD EPYC, Intel Xeon)."]}